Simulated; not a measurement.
{"material": "amorphous Al₆₁Ba₃₉ oxynitride with 17% N", "nominal_atomic_percent": {"Al": 27.69, "Ba": 17.71, "N": 9.28, "O": 45.32}, "how_its_cells_were_made": "The learned potential PET-MAD-S 1.6 cooled 6 melts of about 98 atoms (starting temperature 3600 to 4000 K) at 79 to 89 K/ps, with its pressure corrected to DFT's, to 45% of their starting temperature, and then to 300 K in a few ps. VASP, in r²SCAN+rVV10 without spin, then relaxed each glass's atoms and volume at 0 K. Springs kept the hot anions from pairing. So fast a quench leaves more disorder than a real glass has, and the composition may really crystallise or unmix.", "cells": 6, "density": {"method": "The volume that VASP's r²SCAN+rVV10 gave after the learned potential's quench.", "known_error": "It was 4% from the measured density (root mean square) in 45 oxide glasses and dense films.", "g_per_cm3": 4.27}, "thermal_conductivity": {"method": "Calculated by the harmonic theory of Allen and Feldman, in r²SCAN+rVV10 without spin, by our plane-wave PAW DFT code. That relaxed each cell's atoms again at its volume, to 0.003 eV/Å, and found its force constants by perturbation theory, at 500 eV and Γ. They were interpolated to 4×4×4 wavevectors, with the long-ranged forces of the Born charges. A mode's diffusivity sums its couplings to the others by the heat flux, and we gave that sum's delta function a Gaussian's standard deviation of 1.2 meV, which is four spacings of the lower half of the modes. The modes have Bose–Einstein statistics, and the structure is frozen at every temperature. Anharmonicity, the long free paths of sound waves, any electrons' heat and a film's interfaces are left out.", "known_error": "It usually reads low, and it failed its check on films. For about 55 bulk oxide glasses at room temperature, it gave a median 0.8 of the measured value, and 0.65 to 1.1 for eight in ten. About a quarter of those were measured as diffusivities, which we multiplied by our own heat capacities. For 19 oxide and nitride films the median was 0.8 too, but that range was 0.5 to 1.6, and it predicted the changes between one laboratory's films no better than assuming none. In–Zn and In–Ga–Zn oxides read 0.45 to 0.75, and no oxide of Hf or Zr could be checked. Other temperatures are nearly unchecked, and the cold values can be much lower still, as Si₃N₄'s was at 100 K.", "numerical_tests": "In tests on three to fourteen oxide cells each, other k-points, a higher cutoff or HSE06 moved the value at 300 K by under 2%. Twice the atoms moved Al₂O₃'s by 2%, and SiO₂'s by −1 ± 8%. VASP's force constants, with our own sum, agreed within 3% in two cells.", "at_300_k_w_per_m_k": 0.661, "its_standard_error_over_the_cells": 0.01, "by_cell_at_300_k_w_per_m_k": {"1": 0.669, "2": 0.673, "3": 0.694, "4": 0.683, "5": 0.651, "6": 0.597}, "thermal_diffusivity_at_300_k_mm2_per_s": 0.344, "by_temperature_w_per_m_k": {"100 K": 0.329, "150 K": 0.458, "200 K": 0.55, "250 K": 0.615, "300 K": 0.661, "400 K": 0.72, "500 K": 0.753, "600 K": 0.773}}, "minimum_thermal_conductivity": {"method": "Cahill and Pohl's formula, for comparison, with the speeds of sound from Voigt's averages of VASP's r²SCAN+rVV10 elastic constants. For those a learned potential proposed how the ions follow a strain.", "known_error": "For about 75 oxides and nitrides, the value at 300 K was a median 1.0 times the measured one, and 0.7 to 1.6 for eight in ten. Such cells' Young's moduli average about a fifth under the measured ones, so the speeds are probably a tenth low.", "longitudinal_and_transverse_speeds_km_per_s": [5.1, 2.69], "at_300_k_w_per_m_k": 0.84, "at_high_temperature_w_per_m_k": 0.93}, "thermodynamics": {"method": "Our harmonic sums over the same r²SCAN+rVV10 modes of our DFT code, at constant volume.", "known_error": "They weren't checked against measurements. They leave out anharmonicity, expansion, the glass transition and the configurational entropy.", "heat_capacity_j_per_g_k": {"100 K": 0.198, "150 K": 0.283, "200 K": 0.353, "250 K": 0.407, "300 K": 0.449, "400 K": 0.506, "500 K": 0.539, "600 K": 0.56}, "vibrational_entropy_at_300_k_j_per_k_and_mole_of_atoms": 20.4, "zero_point_energy_mev_per_atom": 73.2}, "vibrations": {"method": "Our sums over the same harmonic r²SCAN+rVV10 modes and Allen–Feldman diffusivities of our DFT code, with the cells pooled. A participation ratio is 1 where all atoms share a mode's energy equally.", "known_error": "They weren't checked against measurements. In four cells of various glasses, VASP's wavenumbers agreed within about 5 cm⁻¹ (root mean square). So small a cell describes the lowest band poorly, and overstates a localised mode's participation ratio.", "columns": ["per cent of the modes", "their mean diffusivity in mm²/s", "per cent of the conductivity at 300 K", "their mean participation ratio at Γ", "per cent of the infrared intensity at Γ, by the Born charges of every cell"], "by_wavenumber_per_cm": {"0 to 100": [13.6, 0.414, 22.2, 0.14, 1.9], "100 to 200": [15.3, 0.365, 21.3, 0.33, 7.2], "200 to 300": [14.4, 0.397, 20.2, 0.42, 6.3], "300 to 400": [13.5, 0.398, 17.2, 0.41, 8.7], "400 to 500": [9.9, 0.304, 8.4, 0.36, 9.7], "500 to 600": [8.1, 0.214, 4.0, 0.27, 8.3], "600 to 700": [8.8, 0.193, 3.2, 0.23, 21.6], "700 to 800": [8.4, 0.172, 2.2, 0.16, 20.6], "800 to 900": [5.3, 0.159, 1.0, 0.11, 10.3], "900 to 1000": [2.3, 0.094, 0.2, 0.04, 4.8], "1000 to 1100": [0.3, 0.01, 0.0, 0.02, 0.6]}}, "dielectric_response": {"method": "Perturbation theory in r²SCAN+rVV10 by our DFT code, on a shifted 2×2×2 mesh, with the ions' part from the harmonic modes at Γ. One soft mode can dominate that part in a cell, so these are medians over every cell.", "known_error": "These weren't themselves checked against measurements. In 356 oxide cells both constants were a median 2% above those of a method in VASP, whose static constant erred by about 25% against measured oxides. That one was 1.6 to 1.8 times too high for five of nine films with much La or Zr, and only 0.4 to 0.6 of the four highest measured constants, those of Nb₂O₅, SrTa₂O₆, LaLuO₃ and a bismuth borate.", "electronic_dielectric_constant": 3.3, "static_dielectric_constant": 12.8, "mean_born_charges_e": {"Al": 2.45, "Ba": 2.65, "N": -2.29, "O": -2.07}}, "run_times": ["r²SCAN+rVV10 relaxation, perturbation theory with a field and Allen–Feldman sums in our DFT code, 6 runs (97 to 99 atoms): 394 to 536 s each on 16 vCPUs (AMD EPYC)."]}